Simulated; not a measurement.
{"formula": "Dy2AlGe2", "space_group": "P4/mbm", "property": "barrier to an atom's migration", "of": {"atom": "Dy", "mechanism": "vacancy", "path": "the easiest"}, "method": {"name": "r²SCAN in a supercell, on paths from nudged elastic bands in the learned potential PET-OMat", "program": "Our DFT code, with UPET 0.3.1 and ASE 3.30 for the paths", "known_error": ""}, "notes": ["The barrier is the least energy, above the lowest form of one isolated vacancy, at which the hops that were found join into an endless path. The energy to make the vacancy, its binding to other defects, and zero-point motion are left out.", "The supercell has 60 atoms and repeats every 9.8 Å, with the crystal's lattice held. The vacancy is neutral, since the crystal is a metal.", "The potential's own figures and the size corrections come from structures that the learned potential PET-OMat relaxed and DFT didn't. The potential was trained on PBE.", "Only hops between Dy's own sites were tried, though in an alloy a path through another element's may be lower.", "Each energy has its own size correction, for the strain between the defect and its periodic copies, which the potential finds in a cell of 240 atoms.", "The search follows a limited number of forms and hops, and can miss a lower path.", "Fixed settings of the search for hops, unless a run says otherwise: BFGS relaxes the defect's forms to 0.015 eV/Å or for 150 steps, whichever comes first. Each hop is first relaxed halfway along, in up to 5 of the roomiest ways past the atoms in between. Only hops that may bear on a barrier, and a few more, get a band, by one of those ways. Another way gets one only if its middle lies below that band's top, so a lower way can be missed. A band starts with 5 to 9 images between its ends, and has springs of 1 eV/Å² and the improved tangent. FIRE moves it to 0.3 eV/Å or for 25 steps, and then, with its top image climbing and looser limits for the others, to 0.04 eV/Å or for 80 steps. A band that passes a resting place is split there. A top image that hasn't settled is then moved on its own, by BFGS. A hop is given up if its ends relax to other places, if over 0.12 eV/Å is left on its top image, or if an atom jumps over 2.2 Å between images. In a larger cell BFGS relaxes each form and saddle to 0.01 eV/Å or for 110 steps, with a saddle kept from moving along its unstable mode, or along its band if none is found. It counts as lost there if its fastest atom's distance to one of its 4 nearest neighbours changes by over 0.3 Å. Any band still running 120 minutes into the search is stopped, and so is any relaxation at 180 minutes.", "Fixed settings of the denser bands in PET-OMat: up to 12 hops that still have no saddle, and may decide the easiest path or the barrier that was asked for, get such bands from two starts, and keep the lower. Those have 7 to 35 images between their ends, whatever number the run has set, and springs of 5 eV/Å². FIRE moves them whole for up to 250 steps, and only then do their top images climb, by BFGS. They are given up 220 minutes into the search, and in this potential the search's other two limits on time are 180 minutes longer than usual.", "Fixed settings of DFT's correction of a hop: it takes up to 10 quasi-Newton steps, which start from the potential's force constants and move no atom over 0.2 Å. They end once the next is predicted to change the energy by under 0.02 eV, or 0.06 after the last that is allowed, and that change is added. A saddle whose first forces reach 0.15 eV/Å (rms) is also tested by a step off it, if any step is left.", "The remaining notes are on the crystal's structure and ground state.", "Dy is calculated as trivalent, with its 4f electrons held in the core, so their moment and levels are left out. Its PAW file is pslibrary's, regenerated with an added f projector that was set by agreement with VASP."], "caution": "Some of these results are doubtful; see the notes after them.", "structure": {"cell": {"a": 6.943, "c": 4.319}, "sites": [["Dy", "4g", 0.1768, 0.6768, 0], ["Al", "2b", 0, 0, 0.5], ["Ge", "4h", 0.371, 0.871, 0.5]], "relaxed_in": "r²SCAN", "starting_structure": "a measured one from the Crystallography Open Database"}, "values": {"barrier_eV": 2.37, "path_crosses_the_crystal": "in the ab plane", "hops_calculated_in_DFT": [{"between": "two Dy sites", "length_Å": 3.62, "direction": "in the ab plane", "saddle_above_the_lowest_form_eV": 2.37}], "neighbours_of_the_moving_atom": {"at_the_limiting_saddle": "2 Ge at 2.75 Å and 2 Al at 2.90 Å", "nearest_other_atom_there": "Dy at 3.58 Å", "nearest_Ge_there_had_they_not_moved": "2.58 Å", "nearest_Ge_when_it_is_on_its_lattice_site": "6 at 2.88 to 3.05 Å"}, "size_correction_in_the_barrier_eV": -0.02, "by_the_learned_potential_alone": {"barrier_eV": 2.04, "energies_along_the_limiting_hop_without_size_correction_eV": [0.0, 0.36, 1.13, 1.79, 2.06, 1.68, 1.03, 0.33, 0.0], "limiting_hop_bows_by_Å": 0.5}}, "ground_state": {"method": "r²SCAN", "program": "our DFT code", "energy_above_hull_meV_per_atom": 18, "magnetic_order_without_4f_moments": "none"}, "notes_on_the_results": {"notes": ["On the potential's vacancy and saddle, r²SCAN found forces of 0.11 eV/Å (rms). Relaxing them in r²SCAN moved atoms by up to 0.08 Å. That took 1 step for the vacancy and 1 step for the saddle.", "Of 6 candidate hops, the potential has a finished band for 5. The search dropped 1 of the 6 beforehand, for lying over about 5 eV halfway or for sliding to another resting place. With no correction for the cell's size, it has the limiting hop's top at 2.06 eV. The lowest hops that this calculation left to the potential are one of 3.47 Å along ⟨110⟩, with its top at 3.29 eV; one of 5.63 Å, at 3.49 eV; one of 5.12 Å along ⟨210⟩, at 3.78 eV.", "No barrier is given for all three directions, since the lowest path that was found between Dy's own sites needs a hop of 5.63 Å, while Al's lie 3.35 Å from them, so that a cycle of jumps through those, which isn't tried, may be lower.", "To the potential this lattice is squeezed, with a mean pressure of 1.8 GPa, which can shift its own values.", "In the supercell the potential has 2.06 eV for the saddle that limits its own easiest path, and on the same structures, with no atom moved, a second potential, MACE-MPA-0, has 1.76 eV."]}, "run_times": {"this_property": ["The learned potential PET-OMat, relaxations and nudged elastic bands for a vacancy's hops, then single points of the smaller cell in MACE-MPA-0 (59 atoms, at least 5 paths, minima and saddles relaxed again with 239 atoms): 41 min on 16 vCPUs (AMD EPYC).", "The learned potential PET-OMat, finite-difference Hessian to precondition DFT's steps, 2 runs (59 atoms): 26 to 27 s each on 4 vCPUs (AMD EPYC).", "Our DFT code, r²SCAN single point, 4 runs (59 atoms, 54 k-points): 70 to 97 s each on 16 vCPUs (AMD EPYC), summing to 5.3 min.", "Together these used 12 vCPU-hours."]}}